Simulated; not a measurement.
{"formula": "Cu6Au5Si", "space_group": "Immm", "property": "orbital make-up of the electronic states", "method": {"name": "r²SCAN, with Löwdin's projections of the states", "program": "our DFT code", "known_error": "In our tests on 61 crystals, our DFT code and VASP agreed within 0.05 eV on a centre and 1 point on a share nine times in ten, but another choice of orbitals often changes a share by 10 to 60% of itself, and typically moves a centre by 0.1 eV, or by 0.3 for an early metal's d and 0.7 for a metal's p."}, "notes": ["Our DFT code projects the states on free atoms' orbitals, made orthogonal by Löwdin's method, and our own script averages over energy, so counts and shares are approximate.", "A shell's centre is the mean energy of the middle 80% of its filled states, over all its element's atoms, and its marks are the means around their 10% and 90% points. Its count includes its share of the bonds, so a formally empty shell has one too.", "Energies are from the Fermi level, and states are counted down to −12 eV, or −17 for Si 3p. A shell may have gaps between its marks, so its centre is a mean and needn't be a level. Weight in a distant band can pull a mark far out, and the centre too.", "Densities of states are of both spins, and are converged to about 5%, except beside narrow peaks and in dips. Those at the Fermi level are averaged over about 0.1 eV, so beside a steep edge they take in its tail.", "These states are calculated without spin–orbit coupling, which would split Au 5d."], "caution": "Some of these results are doubtful; see the notes after them.", "values": {"filled_shells": {"Cu 3d": {"electrons_per_atom": 9.8, "centre_eV": -2.97, "lower_mark_eV": -4.9, "upper_mark_eV": -2.0}, "Au 5d": {"electrons_per_atom": 9.8, "centre_eV": -4.78, "lower_mark_eV": -6.4, "upper_mark_eV": -2.4}, "Si 3p": {"electrons_per_atom": 3.4, "centre_eV": -4.38, "lower_mark_eV": -7.5, "upper_mark_eV": -0.7}}, "states_at_the_fermi_level_per_eV_per_atom": 0.26, "mean_states_per_eV_per_atom_in_ranges_from_the_fermi_level": {"−1.5 to 0 eV": 0.34, "−0.3 to 0 eV": 0.27, "0 to 0.3 eV": 0.27, "0 to 1.5 eV": 0.25}, "shares_at_the_fermi_level_percent": {"Cu 3d": 19, "Si 3p": 15, "Au 5d": 12, "the rest": 55}, "states_at_the_fermi_level_per_eV_per_atom_of_its_element": {"Cu 3d": 0.099, "Au 5d": 0.075, "Si 3p": 0.46}}, "structure": {"cell": {"a": 4.305, "b": 6.145, "c": 12.867}, "sites": [["Cu", "4g", 0, 0.2921, 0], ["Cu", "8l", 0, 0.2239, 0.3471], ["Au", "2b", 0, 0.5, 0.5], ["Au", "4i", 0, 0, 0.1589], ["Au", "4j", 0.5, 0, 0.3106], ["Si", "2c", 0.5, 0.5, 0]], "relaxed_in": "r²SCAN", "starting_structure": "a calculated one from the Alexandria database"}, "ground_state": {"method": "r²SCAN", "program": "our DFT code", "energy_above_hull_meV_per_atom": 34, "magnetic_order": "none"}, "notes_on_the_results": {"notes": ["Within 1.5 eV of the Fermi level the density of states, per eV and atom and averaged over about 0.1 eV, is highest (0.44) at the lower end of that range. Within 1.5 eV of the Fermi level it is lowest (0.21) at +0.90 eV.", "The rest of the states lies in shells that aren't named, such as most elements' outer s, or in no orbital, as between the atoms. At the Fermi level it is so large that the named shells are a poor description. Most metals' empty p shells aren't projected on, so their neighbours' counts and shares take in part of that weight."]}, "run_times": {"this_property": ["Our DFT code, r²SCAN single point with density of states (12 atoms, 9×9×9 k-mesh, 16×16×16 k-mesh for the density of states): 73 s on 16 vCPUs (AMD EPYC)."]}}